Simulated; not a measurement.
{"formula": "Nd4Os6O19", "space_group": "I23", "property": "relaxed structure and formation energy", "method": {"name": "r²SCAN", "program": "our DFT code", "known_error": "On compounds of trivalent lanthanides with 4f in the core in our tests, it missed measured volumes by 1.5% and five formation enthalpies by 0.1 eV per atom on average. Its competing phases and elements may have used any of our builds. Put on one zero, their energies agreed within 0.13 meV per atom in nine of ten, but about one magnetic run in fifty ended in another state."}, "notes": ["The values with spin–orbit coupling rest on a further run, with no atom moved and the spins started along c. All the others leave it out.", "The hull is built from a list of measured and predicted phases of these elements, in the same method. Most of those were relaxed by a learned potential and then loosely by DFT, which in a few left the potential's cell as it was.", "A label such as O1 counts that element's sites, in the structure's order.", "The formation energy is relative to double hcp Nd, hcp Os and O₂ molecules.", "Our list of phases has no other structure of this formula, so none was compared.", "Nd is calculated as trivalent, with its 4f electrons held in the core, so their moment and levels are left out. Its PAW file is pslibrary's, regenerated with an added f projector that was set by agreement with VASP.", "Holding 4f in the core leaves false steps in formation energy from one lanthanide to the next. In our tests against measurement, and relative to La₂O₃, the sesquioxides in plain r²SCAN are bound too weakly by 0.4 eV for each Pr, 0.25 for Nd and 0.1 for Sm, and too strongly by up to 0.1 for Tb to Er and 0.2 for Tm. Gd's and Lu's, with 4f in the valence, are 0.15 and 0.2 too weak on that scale. The steps are smaller in alloys. The energy above the hull mostly cancels these steps. A frozen 4f shell overstates the lanthanides' contraction.", "Its values with spin–orbit coupling are our DFT code's without it, plus the changes that VASP finds in r²SCAN, since our DFT code can't add it with our PAW files that hold 4f electrons in the core.", "The magnetic orders were compared without spin–orbit coupling, which is strong on Os, and can change which is lowest.", "r²SCAN can choose the wrong magnetic order, or give one to a crystal that really has none."], "caution": "Some of these results are doubtful; see the notes after them.", "structure": {"cell": {"a": 8.961}, "sites": [["Nd", "8c", 0.1581, 0.1581, 0.1581], ["Os", "12e", 0.3644, 0.5, 0], ["O", "2a", 0, 0, 0], ["O", "12d", 0.3211, 0, 0], ["O", "24f", 0.0267, 0.3406, 0.7179]], "relaxed_in": "r²SCAN", "before_relaxation": {"source": "a measured one from the Crystallography Open Database", "space_group": "I23", "cell": {"a": 8.957}, "sites": [["Nd", "8c", 0.1574, 0.1574, 0.1574], ["Os", "12e", 0.3615, 0.5, 0], ["O", "2a", 0, 0, 0], ["O", "12d", 0.3228, 0, 0], ["O", "24f", 0.0215, 0.3408, 0.7162]]}}, "values": {"formation_energy_eV_per_atom": -2.034, "energy_above_hull_meV_per_atom": 2, "band_gap_eV": 0.07, "gap_is_direct": false, "least_direct_gap_eV": 0.15, "density_g_per_cm3": 9.33, "volume_Å3_per_atom": 12.41, "magnetic_order_without_4f_moments": "ferrimagnetic", "kind_of_order_is_decided_in_this_method": false, "net_moment_without_4f_moments_μB_per_formula_unit": 2.0, "formation_energy_with_spin_orbit_eV_per_atom": -2.03, "band_gap_with_spin_orbit_eV": 0.05, "dimensions_of_bonding": 3, "is_polar": false, "nearest_neighbours_Å": {"Os–O": 1.95, "Nd–O": 2.45}, "neighbours": {"Nd": "10 O at 2.45 to 2.88 Å", "Os": "6 O (2 at 1.95, 2 at 1.98 and 2 at 2.01 Å) and 1 Os at 2.43 Å [OsO₆ octahedron, angles 80 to 106°]", "O1": "4 Nd at 2.45 Å", "O2": "2 Os at 2.01 Å (74° apart) and 2 Nd at 2.48 Å", "O3": "2 Os at 1.95 and 1.98 Å (125° apart) and 2 Nd at 2.58 and 2.88 Å"}, "shortest_distances_of_other_pairs_Å": {"Nd–Os": 3.38}, "lowest_mixture_of_other_formulas": [{"formula": "NdOsO4", "space_group": "Pna2_1", "share_of_atoms": 0.828, "formation_energy_eV_per_atom": -2.263, "structure_is_from": "the Materials Project"}, {"formula": "OsO2", "space_group": "P4_2/mnm", "share_of_atoms": 0.155, "formation_energy_eV_per_atom": -1.048, "structure_is_from": "the Materials Project"}, {"formula": "Os", "share_of_atoms": 0.017}], "energy_above_that_mixture_meV_per_atom": 2}, "measured": ["Measured at an unlisted temperature: a = 8.957 Å (Abraham et al., Journal of the Less Common Metals, 1981; COD 1004068). The relaxed volume is 0.1% larger. In the measured cell, the relaxed fractional coordinates put every atom within 0.05 Å of its measured place.", "Measured: volume 12.39 Å³/atom (diffraction)."], "notes_on_the_results": {"notes": ["DFT reaches this structure both by itself and after a learned potential has taken the relaxation's first steps. No distortion of lower symmetry was looked for, except any that an order of spins or orbitals brings, so the crystal may be unstable against one.", "Through its 10 O, Nd shares faces with 3 Os, edges with 3 Nd and 3 Os, and corners with 6 Nd and 3 Os. Through its 6 O, Os shares faces with 2 Nd, edges with 2 Nd and 1 Os, and corners with 2 Nd and 4 Os (Os–O–Os 125°).", "The magnetic order is undecided, since the lowest states are too close to rank with confidence.", "In its magnetic order, a distortion shifts atoms by up to 0.02 Å, which is averaged out in the structure that is given.", "The band gap is indirect, from a point near k = (0.41, 0, 0) to Γ. At their nearest, the two edges' k-points lie 0.29 Å⁻¹ apart. Both edges of the gap belong to the minority spin. The least direct gap within one spin lies at Γ. Here k is in the reciprocal axes of the conventional cell.", "In VASP's r²SCAN, the gap with spin–orbit coupling is 0.05 eV, against 0.08 eV without it. Its band edges weren't searched for again with spin–orbit coupling, so its gap with that may be too wide. Its two gaps alone don't show whether spin–orbit coupling has inverted the bands.", "Without a U, the gap in r²SCAN of a compound with moments on an open d shell can be several times too narrow."]}, "run_times": {"relaxation_and_ground_state": ["The learned potential PET-OMat, first guess at the structure, which DFT may not use (29 atoms): 11 s on 4 vCPUs (AMD EPYC).", "Our DFT code, r²SCAN single point, 3 runs (29 atoms): from 18 s (5×5×5 k-mesh, light settings) to 20 s (3×3×3 k-mesh, spin-polarised) on 4 vCPUs (AMD EPYC), summing to 57 s.", "Our DFT code, r²SCAN single point, 15 runs (spin-polarised): from 12 s (29 atoms, 5×5×5 k-mesh, light settings) to 1.9 min (58 atoms, 64 k-points, light settings) on 16 vCPUs (AMD EPYC), summing to 11 min.", "Our DFT code, r²SCAN relaxation, 7 runs (spin-polarised): from 25 s (29 atoms, 4×4×4 k-mesh, 6 steps) to 3.4 min (58 atoms, 63 k-points, 7 steps) on 16 vCPUs (AMD EPYC), summing to 8.5 min.", "Our DFT code, r²SCAN single point (29 atoms, 5×5×5 k-mesh, spin-polarised, light settings): 5.6 min on 16 vCPUs (AMD EPYC).", "Our DFT code, r²SCAN single point (29 atoms, 5×5×5 k-mesh, spin-polarised, light settings): 6.2 min on 32 vCPUs (AMD EPYC).", "Our DFT code, r²SCAN single point with band energies, 3 runs (29 atoms, 256 k-points, spin-polarised): from 64 s (bands at 18 k-points) to 99 s (bands at 102 k-points) on 16 vCPUs (AMD EPYC), summing to 3.8 min."]}}